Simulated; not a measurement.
{"formula": "MnCl2", "space_group": "R-3m", "property": "relaxed structure and ground state", "method": {"name": "SCAN", "program": "VASP 6.6.1", "in_general": "The crystal is relaxed with density functional theory in VASP, a plane-wave PAW code, using SCAN, a meta-GGA functional, with spin. DFT starts from a learned potential's guess (PET-MAD or PET-OMat) where that lies near the starting structure, and from the starting structure too where the guess goes far. A few collinear magnetic orders are tried wherever a moment survives, and the relaxation keeps the starting symmetry unless such an order lowers it. All this is at 0 K, for perfectly ordered crystals, without zero-point energy, spin–orbit coupling, a Hubbard U or long-range dispersion forces. VASP gives the energies, forces and stresses, and our own optimiser moves the atoms and the cell, with the stress corrected for the finite cutoff."}, "values": {"volume_Å3_per_atom": 23.27, "density_g_per_cm3": 2.99, "formation_energy_eV_per_atom": -1.57, "band_gap_eV": 3.29, "least_direct_gap_eV": 3.29, "magnetic_order": "antiferromagnetic", "net_spin_moment_μB_per_formula_unit": 0.0, "largest_atomic_spin_moment_μB": 4.44}, "structure": {"cell": {"a": 3.674, "c": 17.917}, "sites": [["Mn", "3a", 0, 0, 0], ["Cl", "6c", 0, 0, 0.2562]], "relaxed_in": "SCAN", "starting_structure": "a calculated one from the Alexandria database", "before_relaxation": {"space_group": "R-3m", "cell": {"a": 3.71, "c": 19.604}, "sites": [["Mn", "3a", 0, 0, 0], ["Cl", "6c", 0, 0, 0.263]]}}, "notes_on_the_results": {"notes": ["Relaxed MnCl₂: space group R-3m, 3 atoms in the primitive cell, 23.27 Å³ per atom, 2.99 g/cm³", "Neighbours: Mn has 6 Cl at 2.53 Å [MnCl₆ octahedron, angles 87 to 93°]. Cl has 3 Mn at 2.53 Å. The shortest Mn–Mn distance is 3.67 Å.", "The strongest bonds, judged by their lengths, form layers, and the shortest contact between those is Cl–Cl at 3.85 Å.", "Formation energy: −1.570 eV per atom, from antiferromagnetic δ-Mn (space group Im-3m, not its usual form) and Cl₂ molecules.", "Magnetism: antiferromagnetic, with no net moment. Spins are opposed in 2/3 of the Mn–Mn pairs at 3.67 Å. The spins form (110) layers 1.8 Å apart, two up and two down. The moments within atomic spheres, whose radii are about 0.4 of each atom's shortest bond and so grow with it, are Mn ±4.44, Cl ±0.03 μB.", "This is the lowest state found from ten collinear starts. On the structure relaxed from parallel spins, rougher runs with fewer k-points give the states these energies in meV per Mn, by the share of Mn–Mn pairs that are opposed: this order (2/3 at 3.68 Å, 1/3 at 6.35 Å and 1/3 at 6.38 Å), −1.3; 2/3 at 3.68 Å, 1/3 at 6.35 Å and 2/3 at 6.38 Å, −0.8; none at 3.68 Å, all at 6.35 Å and none at 6.38 Å, −0.6; 2/3 at 3.68 Å, 2/3 at 6.35 Å and 2/3 at 6.38 Å, −0.6; parallel, 0. With each relaxed and with the full k-points, this state lies 3.2 meV per Mn below parallel spins. The list leaves out further states, from −0.5 up.", "This order strains the crystal by up to 0.3% and shifts atoms by up to 0.01 Å, which is averaged out in the structure above.", "Band gap (SCAN): 3.29 eV, direct. That is in the zone of the magnetic cell, which is 4 times as large as the crystal's primitive cell and folds its bands."]}, "run_times": {"this_calculation": ["The learned potential PET-OMat, first guess at the structure, which DFT may not use (3 atoms): 12 s on 4 vCPUs (AMD EPYC).", "VASP, SCAN single point, 14 runs (spin-polarised, light settings): from 61 s (3 atoms, 64 k-points) to 7.5 min (6 atoms, 128 k-points) on 4 vCPUs (AMD EPYC), summing to 48 min.", "The learned potential PET-OMat, finite-difference Hessian to precondition DFT's relaxation, 7 runs: from 7 s to 12 s (both of those: 3 atoms) on 4 vCPUs, summing to 62 s.", "VASP, SCAN relaxation, 7 runs (spin-polarised): from 3.7 min (3 atoms, 64 k-points, 3 steps) to 18 min (6 atoms, 49 k-points, 6 steps) on 16 vCPUs (AMD EPYC), summing to 69 min.", "VASP, SCAN single point with band energies (12 atoms, 64 k-points, bands at 115 k-points, spin-polarised): 21 min on 16 vCPUs (AMD EPYC).", "Together these used 27 vCPU-hours."]}}